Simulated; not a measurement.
{"material": "amorphous SiO₂/largely crystalline HfO₂ with an oxide layer of 50% B and 50% In", "family": "dipole layers between amorphous silica and largely crystalline hafnia", "design": {"dopant": "B", "codopant": "In", "share": 50}, "added_cations_1e14_per_cm2": {"B": 3.63, "In": 3.63}, "method": "Learned potentials made this structure. NEP89 quenched the two films, and PET-MAD relaxed them, and then, with every mass set to 25 u, melted the middle of the stack at 5000 K, held it at 3200 K for 4.5 ps, cooled it to 1400 K in 9 ps and then to 100 K, and relaxed it. r²SCAN at 500 eV (PAW, Γ point, dipole correction) then relaxed it for up to 12 steps, towards 0.12 eV/Å. Atoms tagged 0 stayed where the potentials put them, and those tagged 2 moved as one body. The undoped stacks' and crystalline oxides' values were calculated beforehand in the DFT code, with the same PAW files. A threshold shift is the vacuum step of a blank, which is the same stack with a layer of HfO₂, less this stack's.", "check_against_measurements": "This method missed its check: for six elements, differences between mean shifts were 0.32 V off, where 0.25 was allowed and predicting no change gives 0.44. That supports a large change's direction, and not its size. The other quantities are unchecked. No measured shift was compared for B. No measured shift was compared for In.", "limits": "There is no silicon channel, gate metal or fixed charge, and the layer was put at the interface by hand. The potentials have no explicit long-range electrostatics. PET-MAD's energies favour large dipoles more than r²SCAN's do, so it probably exaggerates differences between layers. The slab's free faces can set its gap. The melt's height is fixed by an assumed volume for each oxide, which the added thickness mostly repeats.", "note": "This is one small glass. Its step scatters from glass to glass by 0.6 to 1.2 V, depending on the layer, so only the mean of many is a prediction. A state's shares are as the DFT code divides it among the atoms, and another division would give other shares.", "zero_of_the_shifts": "The blank only adds HfO₂ to HfO₂, which should shift nothing, yet its vacuum step lies 0.26 ± 0.05 V from that of the stack with no layer, for an unknown cause. So the zero of these shifts is unsure by about that much, and those from the blank were mostly more negative than the measured ones. This layer's mean shift is negative from the blank and positive from the stack with no layer, so the calculation doesn't show which way it moves a threshold.", "threshold_shift_of_all_cells_V": {"mean": -0.071, "standard_error": 0.074, "cells": 126, "mean_from_the_stack_with_no_layer": 0.189}, "r2SCAN": {"vacuum_step_hafnia_less_silica_eV": -1.497, "slab_gap_eV": 3.289, "highest_filled_state_shares": {"O": 0.95, "Si": 0.0, "Hf": 0.04, "B": 0.01, "In": 0.0}, "lowest_empty_state_shares": {"O": 0.52, "Si": 0.04, "Hf": 0.03, "B": 0.03, "In": 0.39}, "threshold_shift_V": 0.481, "largest_force_left_eV_per_angstrom": 0.482, "dopants": {"B": {"effective_coordination_number": 2.94, "oxygen_bond_angstrom": 1.372, "share_of_its_oxygens_on_Si": 0.36, "share_of_its_oxygens_on_Hf": 0.36}, "In": {"effective_coordination_number": 4.85, "oxygen_bond_angstrom": 2.147, "share_of_its_oxygens_on_Si": 0.39, "share_of_its_oxygens_on_Hf": 0.5}}, "Si_O_Si_bridges": 40, "oxygens_on_one_Si": 16, "O_O_bonds": 0}, "structure_from_the_learned_potentials": {"cell_angstrom": [10.5, 10.5, 29.0], "elements": "O Si O O O Si Si Si Si O O Si O O O O Si O O O O O O Si O Si O O O O O Si O O O O Si O O Si O O Si O Si Si O O O Si Si Si Si O Si Si O Si O O O Si Si O O O O O O O O O O Hf O O O Hf Hf Hf O O O Hf O O O O Hf Hf Hf Hf O Hf Hf O O O O O Hf Hf O O O Hf Hf Hf O O O O O O O Hf O O O O O O O Hf O O Hf Hf Hf O O Hf O O O O Hf O O O O O O Hf B B O O O O In B O O In O O In O In O O B O", "tags": "10011101111111000001100011010111011110101011100001010001110100000111000122221112212121111111212211222121222122221112111221121212211122112211221211111111111111111111", "positions_angstrom": [[2.849, 8.455, 15.155], [4.524, 10.298, 5.946], [1.972, 4.996, 6.492], [3.651, 10.428, 10.162], [0.369, 8.668, 10.686], [5.62, 2.784, 15.205], [3.104, 3.962, 7.063], [0.638, 5.709, 11.612], [6.42, 7.8, 10.101], [8.173, 0.36, 15.315], [1.404, 3.113, 15.285], [7.42, 9.607, 16.073], [2.755, 2.701, 10.499], [6.943, 4.77, 10.917], [4.598, 0.019, 7.584], [3.506, 0.895, 5.283], [0.924, 6.164, 6.958], [7.426, 4.479, 6.339], [9.435, 8.549, 8.656], [1.414, 7.003, 12.311], [6.152, 0.571, 10.866], [1.912, 10.171, 6.888], [0.801, 6.593, 8.527], [9.848, 1.529, 6.291], [1.054, 9.706, 13.034], [2.61, 2.436, 14.405], [3.828, 8.836, 5.722], [8.068, 0.341, 12.597], [4.62, 3.964, 6.395], [5.474, 1.991, 16.593], [4.287, 4.659, 11.016], [10.378, 7.534, 9.559], [3.237, 8.404, 8.241], [6.16, 4.273, 15.484], [5.618, 5.418, 13.17], [4.675, 9.578, 12.507], [4.662, 0.248, 11.416], [7.57, 10.186, 7.54], [9.122, 2.386, 13.921], [2.565, 8.672, 6.766], [9.712, 7.832, 13.236], [9.697, 3.078, 6.697], [7.964, 1.257, 13.944], [5.468, 6.964, 11.086], [5.584, 5.431, 11.596], [2.15, 1.126, 6.166], [9.974, 0.565, 7.604], [9.91, 5.659, 6.574], [6.497, 2.114, 6.927], [3.022, 4.271, 10.108], [7.138, 0.727, 6.356], [7.595, 10.351, 11.098], [8.919, 4.444, 7.045], [8.658, 4.427, 8.664], [4.135, 9.626, 8.869], [7.275, 5.034, 9.345], [5.505, 8.823, 9.274], [0.513, 8.381, 12.293], [6.092, 4.233, 8.542], [4.05, 1.564, 12.139], [2.488, 2.455, 7.062], [8.942, 10.105, 8.422], [6.124, 3.7, 6.998], [1.508, 7.546, 6.284], [8.492, 1.073, 5.511], [7.197, 6.678, 9.173], [8.623, 0.259, 9.901], [9.955, 6.347, 10.638], [3.309, 4.565, 8.528], [6.03, 0.002, 5.41], [0.724, 1.404, 5.434], [1.705, 5.022, 10.632], [3.681, 2.743, 21.899], [5.431, 3.859, 22.18], [0.184, 5.27, 21.698], [5.424, 5.23, 23.649], [4.063, 3.161, 14.689], [7.12, 0.106, 19.568], [7.233, 5.631, 19.649], [7.184, 1.276, 23.29], [7.181, 0.02, 21.708], [6.456, 1.921, 14.104], [1.93, 10.48, 23.662], [5.689, 2.888, 18.386], [7.178, 7.994, 21.891], [3.84, 9.307, 17.933], [2.124, 9.284, 19.985], [6.922, 9.612, 17.716], [2.1, 8.147, 18.385], [3.759, 0.015, 19.598], [9.036, 3.229, 18.082], [1.923, 3.085, 18.216], [3.669, 5.27, 21.699], [10.139, 3.946, 14.539], [8.934, 3.858, 22.183], [8.928, 5.233, 23.65], [2.643, 1.452, 18.87], [5.447, 4.154, 20.05], [8.936, 10.481, 23.66], [5.431, 10.481, 23.663], [5.428, 9.111, 22.19], [3.72, 5.438, 19.534], [3.678, 0.019, 21.706], [9.462, 10.284, 18.001], [0.183, 2.743, 21.901], [3.674, 6.521, 23.284], [1.931, 3.861, 22.187], [8.944, 8.28, 18.301], [0.183, 0.021, 21.702], [0.177, 7.995, 21.894], [5.435, 2.423, 23.71], [1.923, 7.674, 23.714], [8.542, 9.251, 20.039], [8.984, 6.693, 19.825], [7.37, 6.964, 18.0], [3.682, 1.274, 23.29], [5.516, 9.328, 20.002], [8.976, 4.136, 19.957], [2.006, 6.627, 19.822], [1.934, 2.423, 23.717], [5.429, 7.671, 23.712], [3.537, 6.788, 17.889], [7.164, 4.36, 18.055], [7.176, 6.524, 23.279], [0.298, 4.415, 18.078], [7.174, 5.269, 21.694], [5.354, 7.847, 17.866], [8.929, 9.111, 22.186], [0.183, 1.272, 23.29], [1.1, 10.153, 17.045], [5.658, 6.771, 16.161], [0.208, 5.691, 19.647], [7.185, 2.744, 21.896], [8.924, 7.673, 23.711], [5.977, 9.375, 15.409], [1.976, 4.052, 19.985], [1.927, 9.111, 22.187], [3.676, 7.994, 21.9], [7.628, 1.88, 18.651], [5.415, 6.642, 19.544], [1.928, 5.231, 23.66], [8.932, 2.424, 23.717], [0.239, 7.397, 18.102], [0.177, 6.525, 23.284], [2.109, 7.28, 14.979], [0.058, 0.417, 17.617], [8.917, 3.95, 16.205], [8.497, 8.396, 16.167], [0.713, 7.558, 15.051], [0.138, 1.821, 17.75], [1.18, 9.86, 15.034], [2.978, 2.327, 11.789], [0.068, 4.766, 12.787], [5.345, 1.342, 19.569], [4.553, 5.586, 14.853], [7.448, 8.728, 10.982], [2.801, 0.842, 14.8], [4.312, 9.862, 14.439], [2.576, 6.039, 14.905], [7.573, 5.756, 16.138], [2.181, 2.713, 12.852], [9.344, 6.028, 14.854], [10.013, 7.134, 14.371], [3.774, 3.956, 18.015]]}, "structure_after_r2SCAN": {"cell_angstrom": [10.5, 10.5, 29.0], "elements": "O Si O O O Si Si Si Si O O Si O O O O Si O O O O O O Si O Si O O O O O Si O O O O Si O O Si O O Si O Si Si O O O Si Si Si Si O Si Si O Si O O O Si Si O O O O O O O O O O Hf O O O Hf Hf Hf O O O Hf O O O O Hf Hf Hf Hf O Hf Hf O O O O O Hf Hf O O O Hf Hf Hf O O O O O O O Hf O O O O O O O Hf O O Hf Hf Hf O O Hf O O O O Hf O O O O O O Hf B B O O O O In B O O In O O In O In O O B O", "tags": "10011101111111000001100011010111011110101011100001010001110100000111000122221112212121111111212211222121222122221112111221121212211122112211221211111111111111111111", "positions_angstrom": [[3.058, 8.302, 15.333], [4.524, 10.298, 5.946], [1.972, 4.996, 6.492], [3.703, 10.275, 10.282], [0.532, 8.749, 10.517], [6.01, 2.536, 14.803], [3.104, 3.962, 7.063], [0.782, 5.816, 11.422], [6.404, 7.737, 10.116], [8.603, 0.623, 14.998], [2.005, 3.022, 15.303], [8.128, 9.703, 15.601], [2.731, 2.708, 10.474], [6.989, 4.71, 10.926], [4.598, 0.019, 7.584], [3.506, 0.895, 5.283], [0.924, 6.164, 6.958], [7.426, 4.479, 6.339], [9.435, 8.549, 8.656], [1.635, 7.074, 12.055], [6.175, 0.466, 10.984], [1.912, 10.171, 6.888], [0.801, 6.593, 8.527], [9.848, 1.529, 6.291], [1.287, 9.75, 12.862], [3.01, 2.21, 14.272], [3.828, 8.836, 5.722], [8.368, 0.198, 12.417], [4.62, 3.964, 6.395], [5.893, 1.537, 16.063], [4.336, 4.625, 11.044], [10.426, 7.591, 9.503], [3.237, 8.404, 8.241], [6.523, 3.888, 15.556], [5.749, 5.167, 13.257], [4.76, 9.65, 12.836], [4.69, 0.13, 11.57], [7.57, 10.186, 7.54], [9.725, 2.292, 13.357], [2.565, 8.672, 6.766], [9.935, 7.86, 13.012], [9.697, 3.078, 6.697], [8.438, 1.336, 13.546], [5.57, 6.91, 11.229], [5.656, 5.346, 11.681], [2.15, 1.126, 6.166], [9.974, 0.565, 7.604], [9.91, 5.659, 6.574], [6.497, 2.114, 6.927], [3.096, 4.265, 10.094], [7.138, 0.727, 6.356], [7.634, 10.266, 11.04], [8.919, 4.444, 7.045], [8.658, 4.427, 8.664], [4.135, 9.626, 8.869], [7.276, 5.005, 9.354], [5.481, 8.748, 9.281], [0.732, 8.449, 12.106], [6.092, 4.233, 8.542], [4.032, 1.535, 12.09], [2.488, 2.455, 7.062], [8.942, 10.105, 8.422], [6.124, 3.7, 6.998], [1.508, 7.546, 6.284], [8.492, 1.073, 5.511], [7.156, 6.63, 9.166], [8.602, 0.282, 9.851], [10.002, 6.438, 10.594], [3.309, 4.565, 8.528], [6.03, 0.002, 5.41], [0.724, 1.404, 5.434], [1.779, 5.065, 10.458], [4.459, 2.781, 21.252], [6.209, 3.898, 21.533], [0.962, 5.308, 21.051], [6.202, 5.269, 23.002], [4.467, 2.943, 14.358], [7.962, 0.214, 18.955], [8.057, 5.742, 19.057], [7.962, 1.315, 22.643], [7.96, 0.058, 21.061], [6.976, 2.088, 13.59], [2.708, 10.518, 23.015], [6.423, 2.932, 17.693], [7.956, 8.032, 21.244], [4.676, 9.497, 17.127], [2.977, 9.404, 19.309], [7.713, 9.649, 17.226], [2.862, 8.272, 17.702], [4.584, 0.147, 18.919], [9.791, 3.266, 17.569], [2.651, 3.189, 17.494], [4.447, 5.309, 21.051], [10.792, 3.731, 14.141], [9.712, 3.896, 21.536], [9.706, 5.271, 23.003], [3.643, 1.657, 18.078], [6.113, 4.128, 19.346], [9.714, 10.519, 23.013], [6.209, 10.519, 23.016], [6.206, 9.149, 21.543], [4.474, 5.536, 18.916], [4.456, 0.057, 21.059], [9.99, 10.515, 17.697], [0.961, 2.782, 21.254], [4.452, 6.56, 22.637], [2.71, 3.899, 21.54], [9.749, 8.349, 17.749], [0.961, 0.059, 21.055], [0.955, 8.033, 21.247], [6.213, 2.462, 23.062], [2.702, 7.712, 23.066], [9.292, 9.218, 19.489], [9.796, 6.74, 19.216], [8.181, 7.102, 17.372], [4.46, 1.312, 22.643], [6.276, 9.367, 19.314], [9.728, 4.182, 19.388], [2.781, 6.736, 19.209], [2.712, 2.461, 23.07], [6.207, 7.709, 23.065], [4.369, 6.966, 17.395], [7.959, 4.467, 17.52], [7.954, 6.562, 22.632], [0.986, 4.518, 17.414], [7.952, 5.308, 21.047], [6.206, 7.944, 17.388], [9.707, 9.15, 21.539], [0.961, 1.31, 22.643], [1.646, 10.128, 16.888], [6.254, 6.574, 15.826], [1.041, 5.76, 19.009], [7.963, 2.783, 21.249], [9.702, 7.712, 23.064], [6.709, 9.14, 15.071], [2.741, 4.152, 19.308], [2.705, 9.15, 21.54], [4.455, 8.032, 21.252], [8.285, 1.992, 17.948], [6.237, 6.677, 19.01], [2.706, 5.27, 23.013], [9.71, 2.462, 23.07], [1.025, 7.432, 17.512], [0.955, 6.564, 22.636], [2.376, 7.142, 14.893], [0.697, 0.504, 17.434], [9.491, 3.691, 15.635], [9.5, 8.806, 15.633], [1.05, 7.49, 14.666], [0.895, 1.872, 17.588], [1.33, 9.718, 14.862], [2.961, 2.28, 11.73], [0.291, 4.823, 12.558], [6.193, 1.402, 18.998], [4.802, 5.34, 15.084], [7.509, 8.657, 10.898], [3.067, 0.664, 14.708], [4.763, 9.807, 14.877], [2.846, 5.903, 14.806], [8.016, 5.517, 15.581], [2.198, 2.626, 12.875], [9.736, 5.985, 14.597], [10.296, 7.122, 14.102], [4.43, 4.246, 17.182]]}, "run_times": ["melt and quench of 2 cells with the learned potential PET-MAD, 64 runs (164 atoms): 2,041 to 6,182 s each on 4 vCPUs (AMD EPYC, Intel Xeon).", "r²SCAN relaxation, 128 runs (164 atoms): 115 to 1,090 s each on 16 vCPUs (AMD EPYC, Intel Xeon).", "HSE06 single point, 4 runs (164 atoms): 442 to 849 s each on 16 vCPUs (AMD EPYC, Intel Xeon)."]}